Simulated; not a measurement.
{"formula": "YSc2Pd4Al", "space_group": "R-3m", "property": "electric field gradients and quadrupole couplings", "method": {"name": "r²SCAN", "program": "our DFT code", "known_error": "In our tests on 74 crystals, 83 quadrupole couplings of various elements lay typically 10% from the measured ones, and within 25% four times in five, though small ones can be far off."}, "notes": ["The gradients are for atoms at rest. Vzz is the tensor's principal value of largest size. A coupling is the size of eQVzz/h, for the isotope's tabulated quadrupole moment Q (Stone, IAEA, INDC(NDS)-0833, 2021). A site's number counts its element's sites in the structure's order."], "caution": "Some of these results are doubtful; see the notes after them.", "values": {"sites": {"Y": {"Vzz_1e21_V_per_m2": -1.14, "asymmetry": 0.0}, "Sc": {"Vzz_1e21_V_per_m2": 3.43, "asymmetry": 0.0, "isotope": "45Sc", "quadrupole_coupling_size_MHz": 18.2, "highest_NQR_line_MHz": 3.9}, "Pd1": {"Vzz_1e21_V_per_m2": 6.73, "asymmetry": 0.0, "isotope": "105Pd", "quadrupole_coupling_size_MHz": 107, "highest_NQR_line_MHz": 32.2}, "Pd2": {"Vzz_1e21_V_per_m2": -2.47, "asymmetry": 0.0, "isotope": "105Pd", "quadrupole_coupling_size_MHz": 39.4, "highest_NQR_line_MHz": 11.8}, "Al": {"Vzz_1e21_V_per_m2": -0.82, "asymmetry": 0.0, "Vzz_axis": "along c (towards a neighbouring Pd)", "isotope": "27Al", "quadrupole_coupling_size_MHz": 2.92, "highest_NQR_line_MHz": 0.876}}}, "structure": {"cell": {"a": 4.585, "c": 23.851}, "sites": [["Y", "3a", 0, 0, 0], ["Sc", "6c", 0, 0, 0.2422], ["Pd", "6c", 0, 0, 0.1292], ["Pd", "6c", 0, 0, 0.394], ["Al", "3b", 0, 0, 0.5]], "relaxed_in": "r²SCAN", "starting_structure": "a calculated one from the Alexandria database"}, "ground_state": {"method": "r²SCAN", "program": "our DFT code", "energy_above_hull_meV_per_atom": 42, "magnetic_order": "none"}, "notes_on_the_results": {"notes": ["By Löwdin's projections, Al's p orbital along the axis of Vzz holds 0.81 electrons, and the two across it 0.87 each on average. These counts move charge from anions to cations, so they compare only between sites with like neighbours, and to about 0.03 electron. In our tests an imbalance of under 0.2 electron followed the gradient poorly.", "The gradient at Pd1 and Pd2 is what is left of large parts that cancel. In our repeats of gradients over 0.3 × 10²¹ V/m² that passed our other checks, our DFT code's and VASP's sizes differed by over a quarter at 3 of 36 sites of Pd and 12 of 55 of Pt.", "At Y, Sc, Pd1 and Pd2, a coarser mesh of k-points may change the gradient by up to a quarter, or by 0.04 × 10²¹ V/m² where it is small."]}, "run_times": {"this_property": ["Our DFT code, r²SCAN single point with electric field gradients (8 atoms, 2,916 k-points): 15 s on 16 vCPUs (AMD EPYC).", "Our DFT code, r²SCAN single point with electric field gradients (8 atoms, 1,372 k-points): 23 s on 4 vCPUs (AMD EPYC).", "Our DFT code, r²SCAN single point (8 atoms, 784 k-points): 24 s on 4 vCPUs (AMD EPYC).", "Together these used 7.1 vCPU-minutes."]}}